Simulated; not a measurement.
{"film": "amorphous Ga–Zn oxide (Ga:Zn = 1:2)", "defect": "one added H", "method": "Plane-wave PAW DFT in VASP 6.6.1, with the potentials In_d, Ga_d_GW, Zn, O and H, at 450 eV, in a periodic amorphous cell of about 72 metal atoms, made self-consistent at the one k-point (¼, ¼, ¼). Each run begins with a rough one in PBEsol, which in a charged cell gives a BRMIX warning, as it starts from neutral atoms. Every run is a single point at a structure that r²SCAN relaxed in our DFT code, in a cell that a learned potential had quenched. A defect's structure is a minimum from a search about one site. It needn't be the lowest there, nor its charge the stable one. The cell has one defect for about 100 O, and a uniform background cancels any charge. Its O are matched to the perfect film's by the least movement, which also names any vacant site, and a distance from the defect is from the nearest of that site and its H. r²SCAN and LAK are meta-GGAs, and HSE06 is a screened hybrid. A quadrupole coupling, as NMR sees it, is C_Q = eQV_zz/h, where V_zz is the largest principal value in size of the electric field gradient at the nucleus, with the atoms at rest and no spin. η is that tensor's asymmetry, from 0 to 1, and near 1 the sign of C_Q means little. Q is 2.85783 for ²H, −25.58 for ¹⁷O, 772 for ¹¹⁵In, 107 for ⁷¹Ga and 122 for ⁶⁷Zn, in mb (Pyykkö, Mol. Phys. 116, 1328, 2018), the last good to 8%. The cores are frozen, so their polarisation is left out. The atoms described are any H, any hydroxyl's O, the nearest metal to any H on metal and, where electrons are trapped, the nearby metal or pair of metals whose spheres gain most s electrons in r²SCAN. Beside an H, those must also match the metals that hold the electrons in our DFT code. If that leaves no O or no metal, the most changed one is added, which is that within 4 Å whose 1s level the defect moves most, up or down. In, Ga and Zn count as bonded to O within 2.65, 2.35 and 2.5 Å, and to H within 2.45, 2.2 and 2.25, and H to O within 1.3.", "film's_making": "The film is modelled by 7 cubic, periodic and stoichiometric cells of 156 atoms, with no surface and no hydrogen of their own. A learned potential cooled each from a melt, at 30 K/ps from 1,900 to 700 K, at no pressure. Most compositions were cooled more slowly, but those like this one then tend to crystallise. 1 more of this film's cells was dropped for beginning to crystallise. r²SCAN relaxed the cells to zero pressure, though a cube keeps a shear stress of about 1 GPa, and aged them: it put a vacancy (neutral, and +2) or a proton at each O, or a hydride beside each metal atom, relaxed, undid that and relaxed again, and kept any form that was over 0.04 eV lower with no O–O or metal–metal bond. A wider search can still find lower ones. A sputtered or ALD film isn't made so, and its structure may differ.", "known_errors": "Against PySCF's r²SCAN with all electrons in 11 small molecules, the gradients at In, Ga and Zn were on average 10 to 12% too small with the usual potentials, and 2 to 4% with semicore ones, which free the next s and p shells. With either they were about 4% too small at O, and 3% too large at H. In four cells of amorphous InGaZnO₄, semicore potentials raised In's by 10%, Ga's by 9% and Zn's by 4%. No value here is corrected for that. In five defects' cells with the usual potentials, a cutoff of 600 eV or four k-points moved an element's in r²SCAN by under 1% on average. No larger cell was tried, and no second code has repeated a film.", "lab_check": "Against seven measured couplings of Zn, Ga and O in crystalline oxides and hydroxides, r²SCAN's median miss was 20%, which misses our bar of 15%, LAK's 20% and HSE06's 18%. r²SCAN's were 20 to 26% too small at three Ga, 43% at the one Zn, and up to 17% too large at three O. With semicore potentials, which we tried afterwards, its median miss was 18%. We found none at In or H, or in a film.", "series": "Quadrupole couplings: added H atoms in amorphous Ga–Zn oxide (Ga:Zn = 1:2)", "cell": {"name": "cell 3, site 96, from a search of the whole cell", "atoms_with_no_defect": "Ga24 Zn48 O84", "side_Å": 12.61, "film's_density_g/cm³": 5.14}, "charge": "−1", "hydrogen_is": "a hydroxyl", "atoms_within_4_Å_of_the_defect_or_described_below,_by_their_numbers_in_this_cell,_xyz_in_Å": "H 156: 0.00 0.00 0.00; O 98: 0.61 -0.76 0.07; O 141: -0.77 1.25 -1.33; Zn 68: -1.73 -0.35 -1.74; Ga 15: -0.02 -2.19 1.17; Zn 35: 1.06 1.58 -1.82; Zn 37: 2.68 -0.38 0.28; O 155: -1.47 -1.51 1.95; Zn 55: 1.03 -2.44 -1.50; O 134: -0.86 -1.98 -2.32; Ga 14: -1.25 0.10 2.92; O 96: 2.99 0.95 -1.10; O 104: -0.12 -3.51 -0.12; O 127: 2.83 -2.14 -0.47; Zn 66: -1.36 2.49 2.30; O 116: 3.08 0.11 2.03; O 95: 1.35 -2.62 2.26; O 78: 1.57 0.62 -3.39; Ga 7: -1.62 2.62 -2.23; O 123: 1.47 3.36 -1.17; O 84: -3.67 -0.40 -1.26; Zn 71: 2.02 -0.85 3.22", "about_this_form": ["Unlike most, this form came from a search of the whole cell, and its H lies within 3.5 Å of the site.", "Its H is bonded as at charge +1, and metals nearby trap the two further electrons. Except in Ga-rich films with no In, such forms nearly always lie over their site's form at +1 in HSE06, even with the Fermi level at the conduction edge.", "The film doesn't go back once this defect is undone, so its changes include a lasting rearrangement."], "nuclei": [{"nucleus": "²H of atom 156", "is": "a hydroxyl's H", "neighbours_(and_how_many_O_each_metal_has)": "nearest O at 0.974 and 1.98 Å; its O has Ga at 1.92 Å (4 O), Zn at 2.12 Å (4 O), Zn at 2.34 Å (5 O)", "C_Q_MHz": {"r²SCAN": 0.268, "LAK": 0.267, "HSE06": 0.269}, "η": {"r²SCAN": 0.05, "LAK": 0.05, "HSE06": 0.05}}, {"nucleus": "¹⁷O of atom 98", "is": "a hydroxyl's O", "neighbours_(and_how_many_O_each_metal_has)": "Ga at 1.92 Å (4 O), Zn at 2.12 Å (4 O), Zn at 2.34 Å (5 O); H at 0.974 Å", "from_the_defect_Å": 0.97, "in_the_perfect_film": "Ga at 1.85 Å (4 O), Zn at 2.07 Å (5 O), Zn at 2.09 Å (4 O), Zn at 2.31 Å (5 O)", "moved_from_there_Å": 0.33, "in_the_perfect_film_in_r²SCAN": {"C_Q_MHz": -3.62, "η": 0.58}, "C_Q_MHz": {"r²SCAN": -6.26, "LAK": -6.42, "HSE06": -6.36}, "η": {"r²SCAN": 0.51, "LAK": 0.47, "HSE06": 0.53}}, {"nucleus": "⁷¹Ga of atom 14", "is": "a metal with a share of the trapped electrons", "neighbours": "O at 1.89, 1.90 and 1.97 Å; nearest metal Zn at 2.47 Å", "from_the_defect_Å": 3.17, "in_the_perfect_film": "O at 1.80, 1.80, 1.83 and 1.92 Å; nearest metal Zn at 3.03 Å", "moved_from_there_Å": 1.21, "s_electrons_gained_in_r²SCAN": 0.1, "in_the_perfect_film_in_r²SCAN": {"C_Q_MHz": 18.4, "η": 0.7}, "C_Q_MHz": {"r²SCAN": -21.9, "LAK": -22.9, "HSE06": -23.3}, "η": {"r²SCAN": 0.4, "LAK": 0.37, "HSE06": 0.38}}, {"nucleus": "⁶⁷Zn of atom 66", "is": "a metal with a share of the trapped electrons", "neighbours": "O at 1.94, 2.04 and 2.19 Å; nearest metal Ga at 2.47 Å", "from_the_defect_Å": 3.65, "in_the_perfect_film": "O at 1.88, 1.91, 1.92 and 2.12 Å; nearest metal Zn at 2.70 Å", "moved_from_there_Å": 1.04, "s_electrons_gained_in_r²SCAN": 0.05, "in_the_perfect_film_in_r²SCAN": {"C_Q_MHz": 29.4, "η": 0.55}, "C_Q_MHz": {"r²SCAN": -24.7, "LAK": -25.4, "HSE06": -26.6}, "η": {"r²SCAN": 0.59, "LAK": 0.59, "HSE06": 0.56}}], "other_atoms_within_4_Å": {"columns": "the atom (and its neighbours), its distance from the defect in Å, C_Q in MHz in the perfect film in r²SCAN, the same here in r²SCAN, LAK and HSE06, and η here in r²SCAN", "rows": ["O 141 (GaZn2, was GaZn3) 1.98 2.43 4.55 4.24 4.69 0.26", "Zn 68 (4 O) 2.48 39.8 28.5 29.1 28.9 0.33", "Ga 15 (4 O) 2.49 10.9 21.6 21.8 22.6 0.72", "Zn 35 (4 O, was 5 O) 2.64 -20.8 38.5 39.0 38.7 0.29", "Zn 37 (4 O) 2.72 23.7 30.4 31.0 31.3 0.59", "O 155 (Ga2Zn) 2.87 4.84 5.26 4.85 5.50 0.38", "Zn 55 (5 O) 3.04 28.0 21.2 21.7 21.4 0.12", "O 134 (Zn4) 3.17 1.40 1.91 1.87 1.91 0.39", "O 96 (GaZn3) 3.32 -3.06 -2.95 -2.79 -3.04 0.74", "O 104 (Ga2Zn2) 3.52 -3.00 -2.94 -2.84 -3.05 0.45", "O 127 (Zn4) 3.58 -1.30 -2.45 -2.50 -2.45 0.14", "O 116 (Zn3) 3.69 4.87 5.06 4.60 5.26 0.18", "O 95 (GaZn3) 3.72 2.14 2.03 1.88 2.12 0.60", "O 78 (GaZn2) 3.78 4.41 3.88 3.57 4.02 0.78", "Ga 7 (4 O) 3.80 -14.7 16.1 16.2 16.9 0.57", "O 123 (Zn4) 3.85 2.48 -1.63 -1.47 -1.74 0.66", "O 84 (GaZn3) 3.90 3.03 3.29 3.06 3.43 0.39", "Zn 71 (4 O) 3.90 26.5 29.1 29.5 29.5 0.75"]}, "run_times": ["r²SCAN ground state, with core levels and field gradients, in VASP, 2 runs (156 to 157 atoms): 485 to 651 s each on 16 vCPUs (AMD EPYC).", "LAK ground state, with core levels and field gradients, in VASP (157 atoms): 459 s on 16 vCPUs (Intel Xeon).", "HSE06 ground state, with core levels and field gradients, in VASP (157 atoms): 2,985 s on 16 vCPUs (AMD EPYC)."]}